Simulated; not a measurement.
{"formula": "C6H20N2O8P2", "space_group": "P2_1/c", "property": "electric field gradients and quadrupole couplings", "method": {"name": "r²SCAN+rVV10", "program": "dft", "known_error": "In our tests on 74 crystals, 83 quadrupole couplings of various elements lay typically 10% from the measured ones, and within 25% four times in five, though small ones can be far off."}, "notes": ["The gradients are for atoms at rest. Vzz is the tensor's principal value of largest size. A coupling is the size of eQVzz/h, for the isotope's tabulated quadrupole moment Q (Stone, IAEA, INDC(NDS)-0833, 2021). A site's number counts its element's sites in the structure's order.", "Our tests had no ²H, and no ¹⁴N in a molecule. Where water or a CH₃, NH₃ or NH₄ group turns, a measured coupling is an average, and can be far smaller.", "The remaining notes are on the crystal's structure and ground state.", "In a crystal of molecules, the gap in r²SCAN+rVV10 was typically 35 to 45% narrower than by G₀W₀ in our tests."], "caution": "Some of these results are doubtful; see the notes after them.", "structure": {"cell": {"a": 6.224, "b": 8.496, "c": 11.682, "beta": 102.18}, "sites": [["C", "4e", 0.0029, 0.1069, 0.0967], ["C", "4e", 0.1738, 0.1206, 0.0216], ["C", "4e", 0.2128, 0.5402, 0.472], ["H", "4e", 0.0672, 0.0329, 0.1728], ["H", "4e", 0.1076, 0.1845, 0.6866], ["H", "4e", 0.108, 0.6615, 0.9257], ["H", "4e", 0.1152, 0.2043, 0.9503], ["H", "4e", 0.1454, 0.7461, 0.7999], ["H", "4e", 0.2802, 0.6206, 0.5439], ["H", "4e", 0.3277, 0.1677, 0.0732], ["H", "4e", 0.3305, 0.5302, 0.4152], ["H", "4e", 0.3204, 0.0397, 0.4265], ["H", "4e", 0.4945, 0.1585, 0.7542], ["P", "4e", 0.3977, 0.5687, 0.155], ["O", "4e", 0.2595, 0.5403, 0.0342], ["O", "4e", 0.3384, 0.7151, 0.2157], ["O", "4e", 0.3508, 0.078, 0.3492], ["O", "4e", 0.3715, 0.0757, 0.7364], ["N", "4e", 0.0377, 0.7349, 0.8565]], "relaxed_in": "r²SCAN+rVV10", "starting_structure": "a measured one from the Crystallography Open Database"}, "values": {"sites": {"C1": {"Vzz_1e21_V_per_m2": 3.67, "asymmetry": 0.08}, "C2": {"Vzz_1e21_V_per_m2": -0.57, "asymmetry": 0.77}, "C3": {"Vzz_1e21_V_per_m2": -0.96, "asymmetry": 0.65}, "H1": {"Vzz_1e21_V_per_m2": 2.63, "asymmetry": 0.06, "isotope": "2H", "quadrupole_coupling_size_MHz": 0.182, "highest_NQR_line_MHz": 0.139}, "H2": {"Vzz_1e21_V_per_m2": 2.76, "asymmetry": 0.04, "isotope": "2H", "quadrupole_coupling_size_MHz": 0.191, "highest_NQR_line_MHz": 0.145}, "H3": {"Vzz_1e21_V_per_m2": 2.4, "asymmetry": 0.06, "isotope": "2H", "quadrupole_coupling_size_MHz": 0.166, "highest_NQR_line_MHz": 0.127}, "H4": {"Vzz_1e21_V_per_m2": 2.67, "asymmetry": 0.02, "isotope": "2H", "quadrupole_coupling_size_MHz": 0.184, "highest_NQR_line_MHz": 0.139}, "H5": {"Vzz_1e21_V_per_m2": 2.41, "asymmetry": 0.03, "isotope": "2H", "quadrupole_coupling_size_MHz": 0.166, "highest_NQR_line_MHz": 0.126}, "H6": {"Vzz_1e21_V_per_m2": 2.63, "asymmetry": 0.03, "isotope": "2H", "quadrupole_coupling_size_MHz": 0.182, "highest_NQR_line_MHz": 0.138}, "H7": {"Vzz_1e21_V_per_m2": 2.72, "asymmetry": 0.03, "isotope": "2H", "quadrupole_coupling_size_MHz": 0.188, "highest_NQR_line_MHz": 0.142}, "H8": {"Vzz_1e21_V_per_m2": 2.72, "asymmetry": 0.04, "isotope": "2H", "quadrupole_coupling_size_MHz": 0.188, "highest_NQR_line_MHz": 0.143}, "H9": {"Vzz_1e21_V_per_m2": 2.3, "asymmetry": 0.13, "isotope": "2H", "quadrupole_coupling_size_MHz": 0.159, "highest_NQR_line_MHz": 0.125}, "H10": {"Vzz_1e21_V_per_m2": 1.98, "asymmetry": 0.15, "isotope": "2H", "quadrupole_coupling_size_MHz": 0.137, "highest_NQR_line_MHz": 0.108}, "P": {"Vzz_1e21_V_per_m2": -3.79, "asymmetry": 0.82}, "O1": {"Vzz_1e21_V_per_m2": 8.5, "asymmetry": 0.22, "isotope": "17O", "quadrupole_coupling_size_MHz": 5.26, "highest_NQR_line_MHz": 1.56}, "O2": {"Vzz_1e21_V_per_m2": 8.61, "asymmetry": 0.43, "isotope": "17O", "quadrupole_coupling_size_MHz": 5.33, "highest_NQR_line_MHz": 1.54}, "O3": {"Vzz_1e21_V_per_m2": 11.1, "asymmetry": 0.75, "isotope": "17O", "quadrupole_coupling_size_MHz": 6.89, "highest_NQR_line_MHz": 1.9}, "O4": {"Vzz_1e21_V_per_m2": 11.2, "asymmetry": 0.75, "isotope": "17O", "quadrupole_coupling_size_MHz": 6.96, "highest_NQR_line_MHz": 1.92}, "N": {"Vzz_1e21_V_per_m2": 2.07, "asymmetry": 0.29, "Vzz_axis": "towards a neighbouring C", "isotope": "14N", "quadrupole_coupling_size_MHz": 1.02, "highest_NQR_line_MHz": 0.842}}}, "ground_state": {"method": "r²SCAN+rVV10", "program": "dft", "energy_above_hull_meV_per_atom": 39, "magnetic_order": "none"}, "notes_on_the_results": {"notes": ["By Löwdin's projections, N's p orbital along the axis of Vzz holds 1.28 electrons, and the two across it 1.41 each on average. These counts move charge from anions to cations, so they compare only between sites with like neighbours, and to about 0.03 electron. In our tests an imbalance of under 0.2 electron followed the gradient poorly.", "Where the asymmetry is near 1, Vzz's sign and axis say little."]}, "run_times": {"this_property": ["r²SCAN+rVV10 single point with electric field gradients (76 atoms, 72 k-points): 14 s on 16 vCPUs (AMD EPYC).", "r²SCAN+rVV10 single point (76 atoms, 72 k-points): 47 s on 16 vCPUs (Intel Xeon).", "Together these used 16 vCPU-minutes."]}}